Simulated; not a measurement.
{"formula": "Zn2Ga4Al", "space_group": "R-3m", "property": "relaxed structure and formation energy", "method": {"name": "r²SCAN", "program": "dft", "known_error": "On alloys and other crystals with few anions or none in our tests, it missed measured formation enthalpies by 0.05 eV per atom and volumes by 1.5% on average. Its competing phases and elements may have used any of our builds. Put on one zero, their energies agreed within 0.13 meV per atom in nine of ten, but about one magnetic run in fifty ended in another state."}, "notes": ["A learned potential took the relaxation's first steps, and DFT finished it. No distortion of lower symmetry was looked for, except any that an order of spins or orbitals brings, so the crystal may be unstable against one.", "The hull is built from a list of measured and predicted phases of these elements, in the same method. Most of those were relaxed by a learned potential and then loosely by DFT, which in a few left the potential's cell as it was.", "The states at the Fermi level are averaged over about 0.1 eV.", "A label such as Ga1 counts that element's sites, in the structure's order.", "The formation energy is relative to hcp Zn, α-Ga and fcc Al.", "Our list of phases has no other structure of this formula, so none was compared."], "values": {"formation_energy_eV_per_atom": 0.131, "energy_above_hull_meV_per_atom": 131, "cohesive_energy_eV_per_atom": 2.43, "band_gap_eV": 0.0, "states_at_fermi_level_per_eV_per_atom": 0.37, "unenhanced_sommerfeld_coefficient_mJ_per_K2_per_mol_of_atoms": 0.87, "density_g_per_cm3": 6.11, "volume_Å3_per_atom": 16.96, "magnetic_order": "none", "dimensions_of_bonding": 3, "is_polar": false, "nearest_neighbours_Å": {"Zn–Ga": 2.59, "Ga–Al": 2.84, "Ga–Ga": 2.84}, "neighbours": {"Zn": "4 Ga (1 at 2.59 and 3 at 2.85 Å) and 6 Zn at 2.84 Å", "Ga1": "9 Ga (6 at 2.84 and 3 at 3.04 Å) and 3 Zn at 2.85 Å [anticuboctahedron]", "Ga2": "1 Zn at 2.59 Å, 3 Al at 2.84 Å and 6 Ga at 2.84 Å", "Al": "6 Ga at 2.84 Å and 6 Al at 2.84 Å [cuboctahedron]"}, "lowest_mixture_of_other_formulas": [{"formula": "Ga", "share_of_atoms": 0.571}, {"formula": "Zn", "share_of_atoms": 0.286}, {"formula": "Al", "share_of_atoms": 0.143}], "energy_above_that_mixture_meV_per_atom": 131}, "structure": {"cell": {"a": 2.837, "c": 51.1}, "sites": [["Zn", "6c", 0, 0, 0.2374], ["Ga", "6c", 0, 0, 0.1416], ["Ga", "6c", 0, 0, 0.288], ["Al", "3a", 0, 0, 0]], "relaxed_in": "r²SCAN", "before_relaxation": {"source": "a calculated one from the Alexandria database", "space_group": "R-3m", "cell": {"a": 2.841, "c": 53.535}, "sites": [["Zn", "6c", 0, 0, 0.2393], ["Ga", "6c", 0, 0, 0.142], ["Ga", "6c", 0, 0, 0.289], ["Al", "3a", 0, 0, 0]]}}, "notes_on_the_results": {"notes": ["No moments survive from a start with parallel spins."]}, "run_times": {"relaxation_and_ground_state": ["The learned potential PET-MAD, first guess at the structure, which DFT may not use (7 atoms): 19 s on 4 vCPUs (Intel Xeon).", "r²SCAN single point, 3 runs (7 atoms): from 6 s (361 k-points, light settings) to 11 s (361 k-points, spin-polarised, light settings) on 4 vCPUs (AMD EPYC), summing to 24 s.", "r²SCAN relaxation (7 atoms, 338 k-points, 10 steps): 24 s on 4 vCPUs (AMD EPYC).", "r²SCAN relaxation (7 atoms, 784 k-points, 7 steps): 12 s on 16 vCPUs (AMD EPYC).", "r²SCAN single point with band energies (7 atoms, 392 k-points, bands at 179 k-points): 15 s on 4 vCPUs (AMD EPYC).", "Together these used 8.7 vCPU-minutes."]}}